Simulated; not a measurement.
{"formula": "VMoO5", "space_group": "Cm", "property": "orbital make-up of the electronic states", "method": {"name": "r²SCAN+U+rVV10 (U = 1 eV on V and 2.7 eV on Mo), with Löwdin's projections of the states", "program": "our DFT code", "known_error": "In our tests on eleven compounds of Cr to Ni, VASP's U, which acts on other orbitals than our DFT code's, gave the d states 1 to 9 points more of the valence edge, in one made the lowest empty state another band's, and moved the d states' centre up by up to 0.4 eV and the anion's p down by up to 0.6 in the five where those were compared, while another choice of orbitals often changes a share by 10 to 60% of itself."}, "notes": ["Our DFT code projects the states on free atoms' orbitals, made orthogonal by Löwdin's method, and our own script averages over energy, so counts and shares are approximate.", "A shell's centre is the mean energy of the middle 80% of its filled states, over all its element's atoms, and its marks are the means around their 10% and 90% points. Its count includes its share of the bonds, so a formally empty shell has one too.", "What a shell has below the lowest energy that is counted, as in the 2s bands of N, O and F, is left out, so its count can be short.", "Energies are from the valence-band top, and states are counted down to −12 eV. A shell may have gaps between its marks, so its centre is a mean and needn't be a level. Weight in a distant band can pull a mark far out, and the centre too.", "The U lowers the filled states of the shell that it acts on and raises the empty ones, so these figures depend on its size.", "The shares of the highest filled and the lowest empty state are means over any states that are degenerate with them. Those within 0.3 eV can differ, since a flatter band nearby can outweigh that state.", "The rest of the states lies in shells that aren't named, such as most elements' outer s, or in no orbital, as between the atoms. Most metals' empty p shells aren't projected on, so their neighbours' counts and shares take in part of that weight.", "The remaining notes are on the crystal's structure and ground state.", "r²SCAN+U+rVV10 can choose the wrong magnetic order, or give one to a crystal that really has none.", "A U can give moments to a compound with one d electron that really has none, as it does the metal SrVO₃, and VO₂, whose ions really pair."], "caution": "The crystal's structure or ground state is in some doubt; see the notes after the results.", "structure": {"cell": {"a": 11.805, "b": 3.73, "c": 4.093, "beta": 89.12}, "sites": [["V", "2a", 0, 0, 0], ["Mo", "2a", 0.2999, 0, 0.7916], ["O", "2a", -0.0022, 0, 0.3886], ["O", "2a", 0.1445, 0, 0.897], ["O", "2a", 0.2958, 0, 0.3782], ["O", "2a", 0.4657, 0, 0.9024], ["O", "2a", 0.8312, 0, 0.8999]], "relaxed_in": "r²SCAN+U+rVV10 (U = 1 eV on V and 2.7 eV on Mo)", "starting_structure": "a calculated one from the Materials Project"}, "values": {"filled_shells": {"V 3d": {"electrons_per_atom": 2.9, "centre_eV": -4.45, "lower_mark_eV": -6.4, "upper_mark_eV": -1.5}, "Mo 4d": {"electrons_per_atom": 3.4, "centre_eV": -5.33, "lower_mark_eV": -7.1, "upper_mark_eV": -1.3}, "O 2p": {"electrons_per_atom": 4.7, "centre_eV": -4.14, "lower_mark_eV": -6.6, "upper_mark_eV": -2.2}}, "shares_within_0.3_eV_of_the_valence_band_top_percent": {"Mo 4d": 40, "V 3d": 30, "O 2p": 27, "the rest": 3}, "shares_within_0.3_eV_of_the_conduction_band_bottom_percent": {"V 3d": 49, "O 2p": 30, "Mo 4d": 17, "the rest": 4}, "shares_of_the_highest_filled_state_percent": {"Mo 4d": 37, "O 2p": 31, "V 3d": 29, "the rest": 3}, "shares_of_the_lowest_empty_state_percent": {"V 3d": 49, "O 2p": 27, "Mo 4d": 19, "the rest": 5}, "other_spins_edge_below_the_valence_band_top_eV": 1.59, "other_spins_edge_above_the_conduction_band_bottom_eV": 0.3, "top_and_bottom_have_opposite_spins": false}, "ground_state": {"method": "r²SCAN+U+rVV10", "program": "our DFT code", "energy_above_hull_meV_per_atom": 42, "magnetic_order": "ferromagnetic", "kind_of_order_is_decided_in_this_method": false}, "notes_on_the_results": {"notes": ["The remaining notes are on the crystal's structure and ground state.", "The crystal's strongest bonds, judged by their lengths, formed layers before its relaxation, and now form a three-dimensional network.", "The crystal lies 42 meV per atom above another structure of this formula, one from our own calculations in space group P4/n.", "Another structure of this formula, one from the Materials Project in space group P4/n, lies 21 meV per atom below the crystal.", "The magnetic order is undecided, since the lowest states are too close to rank with confidence.", "The gap depends on the order: in r²SCAN+U+rVV10 and on the same k-points, another state, with opposed spins and no net moment, has a gap that is 0.09 eV wider.", "The electrons with a U may settle in several states, and this is the lowest that a search found in this cell.", "The gap in r²SCAN+U+rVV10 may be too narrow, but a U on Mo or W can also open a gap in a crystal that is really a metal."]}, "run_times": {"this_property": ["Our DFT code, r²SCAN+U+rVV10 single point with density of states (7 atoms, 294 k-points, 3,584-point k-mesh for the density of states, spin-polarised): 79 s on 16 vCPUs (AMD EPYC)."]}}